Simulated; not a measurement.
{"formula": "Ta4Co2N", "space_group": "Fd-3m", "property": "magnetic moments under pressure", "method": {"name": "r²SCAN, from cells of slightly less and more volume with the shape and atoms relaxed, at 0 K", "program": "dft", "known_error": "In our tests of r²SCAN on three strongly magnetic metals, the net moment's fall with pressure was within 12% of the measured one in two of them, but three times too small in YFe₂, and in 29 crystals whose d ln m/d ln V was 1 or more, another meta-GGA found no magnetic order in half, and typically differed by a factor of two in the rest."}, "notes": ["The values leave out spin–orbit coupling.", "The remaining notes are on the crystal's structure and ground state.", "r²SCAN can give a metal moments that are too large, or that the real one lacks, and can choose the wrong order."], "structure": {"origin_choice": 2, "cell": {"a": 11.552}, "sites": [["Ta", "16c", 0, 0, 0], ["Ta", "48f", 0.4376, 0.125, 0.125], ["Co", "32e", 0.208, 0.208, 0.208], ["N", "16d", 0.5, 0.5, 0.5]], "relaxed_in": "r²SCAN", "starting_structure": "a calculated one from the Materials Project"}, "values": {"log_moment_slope_with_log_volume": 1.08, "hydrostatic_bulk_modulus_GPa": 261}, "ground_state": {"method": "r²SCAN", "program": "dft", "energy_above_hull_meV_per_atom": 0, "magnetic_order": "ferromagnetic"}, "notes_on_the_results": {"notes": ["With 2% less and more volume (steps of 0.02 in ln V), and the shape and atoms relaxed, in the same magnetic order, the pressure changes by +5.44 and −4.99 GPa, which is a bulk modulus of 261 GPa.", "The integral of the spin density's size, which is 0.54 μB per atom, changes by −2.14% when squeezed and by +2.19% when stretched, so d ln m/d ln V is 1.08. The net moment changes by −0.015 and +0.017 μB per formula unit."]}, "run_times": {"this_property": ["r²SCAN relaxation in a fixed cell, 3 runs (28 atoms, 6×6×6 k-mesh, spin-polarised): from 37 s (2 steps) to 56 s (3 steps) on 16 vCPUs (AMD EPYC), summing to 2.4 min."]}}